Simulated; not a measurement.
{"formula": "C20H20Br2CuN4O4", "space_group": "P-1", "property": "magnetic ground state among collinear orders", "method": {"name": "r²SCAN+rVV10", "program": "dft", "known_error": "On insulators without a U in our tests, it told rightly whether a magnet has a net moment or is an antiferromagnet in 124 of 135, missed measured ordered moments by 0.4 μB on average, and gave an order to 9 of 22 that really have none. Its competing phases and elements may have used any of our builds. Put on one zero, their energies agreed within 0.13 meV per atom in nine of ten, but about one magnetic run in fifty ended in another state."}, "notes": ["The moments are spins alone, and a site's is that within a sphere whose radius is about 0.4 of its atom's shortest bond.", "A label such as O1 counts that element's sites, in the structure's order.", "r²SCAN binds monovalent Cu in oxides too weakly against divalent Cu and the metal, by about 0.1 eV for each Cu atom in our test against measurement. So it makes Cu₂O unstable against CuO and Cu, though the real one is stable. r²SCAN binds monovalent Cu in halides too weakly against divalent Cu and the metal, by 0.3 to 0.5 eV for each Cu atom in our tests against measurement. So it makes the real CuCl, CuBr and CuI unstable, and halides with less Cu too stable.", "Without a U, the gap in r²SCAN+rVV10 of a compound with moments on an open d shell can be several times too narrow."], "caution": "Some of these results are doubtful; see the notes after them.", "structure": {"cell": {"a": 7.719, "b": 8.276, "c": 9.03, "alpha": 68.16, "beta": 85.8, "gamma": 72.21}, "sites": [["N", "2i", 0.1141, 0.6644, 0.5339], ["N", "2i", 0.2338, 0.4771, 0.7705], ["H", "2i", 0.025, 0.7291, 0.7409], ["H", "2i", 0.07, 0.2162, 0.6629], ["H", "2i", 0.0972, 0.0925, 0.5349], ["H", "2i", 0.087, 0.9043, 0.333], ["H", "2i", 0.1971, 0.4987, 0.9927], ["H", "2i", 0.2288, 0.5679, 0.2587], ["H", "2i", 0.4012, 0.338, 0.9774], ["H", "2i", 0.4019, 0.9411, 0.4354], ["H", "2i", 0.4602, 0.2668, 0.2975], ["H", "2i", 0.4904, 0.8645, 0.1965], ["Cu", "1a", 0, 0, 0], ["C", "2i", 0.0019, 0.8252, 0.4092], ["C", "2i", 0.1136, 0.6367, 0.6888], ["C", "2i", 0.1708, 0.2378, 0.0137], ["C", "2i", 0.2393, 0.5149, 0.5122], ["C", "2i", 0.256, 0.393, 0.9429], ["C", "2i", 0.288, 0.4739, 0.376], ["C", "2i", 0.3166, 0.3949, 0.664], ["C", "2i", 0.418, 0.307, 0.3992], ["C", "2i", 0.4482, 0.229, 0.687], ["C", "2i", 0.503, 0.8119, 0.4488], ["O", "2i", 0.077, 0.2166, 0.9156], ["O", "2i", 0.198, 0.147, 0.1584], ["Br", "2i", 0.2776, 0.833, 0.916]], "relaxed_in": "r²SCAN+rVV10", "starting_structure": "a measured one from the Crystallography Open Database"}, "values": {"magnetic_order": "antiferromagnetic", "kind_of_order_is_decided_in_this_method": true, "net_moment_μB_per_formula_unit": 0.0, "site_moments_μB": {"Cu": [0.58, -0.58], "O1": [0.06, -0.06], "Br": [0.08, -0.08]}, "list_of_orders": [{"order": "the ground state's order (spins opposed in all of the Cu–Cu pairs at 7.72 Å, all at 8.28 Å and all at 9.03 Å)", "energy_meV_per_magnetic_atom": -1.2}, {"order": "spins opposed in all of the Cu–Cu pairs at 7.72 Å, all at 8.28 Å and none at 9.03 Å", "energy_meV_per_magnetic_atom": -1.2}, {"order": "spins opposed in all of the Cu–Cu pairs at 7.72 Å, none at 8.28 Å and none at 9.03 Å", "energy_meV_per_magnetic_atom": -1.0}, {"order": "spins opposed in all of the Cu–Cu pairs at 7.72 Å, none at 8.28 Å and all at 9.03 Å", "energy_meV_per_magnetic_atom": -0.9}, {"order": "parallel spins", "energy_meV_per_magnetic_atom": 0}]}, "ground_state": {"method": "r²SCAN+rVV10", "program": "dft", "energy_above_hull_meV_per_atom": 206}, "notes_on_the_results": {"notes": ["By their coarse meshes of k-points, the list's energies can be several meV off.", "Its volume ends 5% smaller than in the measured structure from which it began. The calculation leaves out thermal and zero-point expansion.", "Spins are opposed in all of the Cu–Cu pairs at 7.72 Å and in all at 8.28 Å. The spins form alternating (111) layers, 5.8 Å apart. With its spins parallel, the net moment is 1.00 μB per formula unit, which counts the spin outside the spheres too. The spins lie 7.7 Å or more apart and hardly couple, so they would be paramagnetic at all but the lowest temperatures.", "This is the lowest state found from nine collinear starts. The list's distances and energies, per Cu, are from rougher runs with fewer k-points, on the structure relaxed from parallel spins. With the full k-points, and relaxed only where that promised a gain, this state lies 1.2 meV per Cu below parallel spins. Relaxing this order promised next to no gain, so its structure is the one to which the parallel start relaxed. The list leaves out further states, from −0.3 up."]}}